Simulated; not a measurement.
{"formula": "Bi2GaTaO7", "space_group": "Imma", "property": "electric field gradients and quadrupole couplings", "method": {"name": "r²SCAN", "program": "dft", "known_error": "In our tests on 74 crystals, 83 quadrupole couplings of various elements lay typically 10% from the measured ones, and within 25% four times in five, though small ones can be far off."}, "notes": ["The gradients are for atoms at rest. Vzz is the tensor's principal value of largest size. A coupling is the size of eQVzz/h, for the isotope's tabulated quadrupole moment Q (Stone, IAEA, INDC(NDS)-0833, 2021, and for Bi arXiv:2503.19488). A site's number counts its element's sites in the structure's order. The gradients are calculated with harder PAW data than usual, which can change the gradients at elements other than Bi by about a tenth.", "Spin–orbit coupling is left out, which can move the gradients at and beside Bi and Ta. In our tests it moved some heavy elements' by next to nothing, and Bi's in Bi₂Se₃ by over half.", "The remaining notes are on the crystal's structure and ground state.", "With spin–orbit coupling a gap in r²SCAN is usually too narrow, so it needn't be nearer the real one than the gap without."], "caution": "Some of these results are doubtful; see the notes after them.", "structure": {"cell": {"a": 7.33, "b": 7.409, "c": 10.426}, "sites": [["Bi", "4a", 0, 0, 0], ["Bi", "4c", 0.25, 0.25, 0.25], ["Ga", "4d", 0.25, 0.25, 0.75], ["Ta", "4b", 0, 0, 0.5], ["O", "4e", 0, 0.25, 0.1273], ["O", "4e", 0, 0.25, 0.428], ["O", "4e", 0, 0.25, 0.8285], ["O", "16j", 0.197, 0.047, 0.6254]], "relaxed_in": "r²SCAN", "starting_structure": "a calculated one from the Materials Project"}, "values": {"sites": {"Bi1": {"Vzz_1e21_V_per_m2": 26.1, "asymmetry": 0.38, "Vzz_axis": "along a", "isotope": "209Bi", "quadrupole_coupling_size_MHz": 266, "highest_NQR_line_MHz": 43.8}, "Bi2": {"Vzz_1e21_V_per_m2": -39.9, "asymmetry": 0.57, "Vzz_axis": "towards a neighbouring O", "isotope": "209Bi", "quadrupole_coupling_size_MHz": 407, "highest_NQR_line_MHz": 66.1}, "Ga": {"Vzz_1e21_V_per_m2": -4.6, "asymmetry": 0.74, "isotope": "69Ga", "quadrupole_coupling_size_MHz": 19.0, "highest_NQR_line_MHz": 10.3}, "Ta": {"Vzz_1e21_V_per_m2": 23.0, "asymmetry": 0.27, "isotope": "181Ta", "quadrupole_coupling_size_MHz": 1764, "highest_NQR_line_MHz": 375}, "O1": {"Vzz_1e21_V_per_m2": -0.42, "asymmetry": 0.95, "isotope": "17O", "quadrupole_coupling_size_MHz": 0.259, "highest_NQR_line_MHz": 0.069}, "O2": {"Vzz_1e21_V_per_m2": 1.28, "asymmetry": 0.11, "isotope": "17O", "quadrupole_coupling_size_MHz": 0.79, "highest_NQR_line_MHz": 0.236}, "O3": {"Vzz_1e21_V_per_m2": -4.04, "asymmetry": 0.49, "isotope": "17O", "quadrupole_coupling_size_MHz": 2.5, "highest_NQR_line_MHz": 0.72}, "O4": {"Vzz_1e21_V_per_m2": 2.96, "asymmetry": 0.27, "isotope": "17O", "quadrupole_coupling_size_MHz": 1.83, "highest_NQR_line_MHz": 0.543}}}, "ground_state": {"method": "r²SCAN", "program": "dft", "energy_above_hull_meV_per_atom": 91, "magnetic_order": "none"}, "notes_on_the_results": {"notes": ["By Löwdin's projections, Bi1's p orbital along the axis of Vzz holds 0.47 electrons, and the two across it 0.53 each on average; Bi2's p orbital along the axis of Vzz holds 0.53 electrons, and the two across it 0.48 each on average. These counts move charge from anions to cations, so they compare only between sites with like neighbours, and to about 0.03 electron. In our tests an imbalance of under 0.2 electron followed the gradient poorly.", "Where the asymmetry is near 1, Vzz's sign and axis say little.", "The remaining notes are on the crystal's structure and ground state.", "Without spin–orbit coupling, a wide gap in r²SCAN of an oxide of Bi is typically within about 10% of the measured edge of absorption."]}, "run_times": {"this_property": ["r²SCAN single point with electric field gradients (22 atoms, 5×5×5 k-mesh, 800 eV cutoff): 69 s on 4 vCPUs (AMD EPYC).", "r²SCAN single point (22 atoms, 5×5×5 k-mesh): 28 s on 4 vCPUs (AMD EPYC).", "Together these used 6.5 vCPU-minutes."]}}